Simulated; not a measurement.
{"formula": "ScFeNiP2", "space_group": "I-4m2", "property": "magnetocrystalline anisotropy and orbital moments", "method": {"name": "r²SCAN with spin–orbit coupling, in the projected form, by second variation, summed by tetrahedra", "program": "dft", "known_error": "On 20 ferromagnetic metals in our tests, given their measured structures and orders, it had the measured easy direction for 16 and the anisotropy constant within a factor of two for 10, but another order can reverse its sign. r²SCAN has no unique form for spins that can tilt. On 60 random magnets with small cells, in the DFT code but with smearing, older PAW data and coarser k-meshes, the spin–orbit part in its multicollinear form, which we trust less, differed from the projected form's by a median of 21%, and had the other sign for 6. In the projected form, second variation came within 10% of self-consistent runs for 56 of the 58 of those that had both."}, "notes": ["The anisotropy field is 2K/M, the magnetic hardness is √(K/μ₀M²), and the bound on the energy product is for a coercivity as large as that field.", "The anisotropy is for 0 K, and includes the dipolar energy. We haven't tested the orbital moments against measurements.", "The remaining notes are on the crystal's structure and ground state.", "r²SCAN puts the magnetic metals Cr, Fe and Co too low in energy beside many of their compounds, so one that has been made can seem unstable, most of all where that element is among its competing phases.", "r²SCAN can give a metal moments that are too large, or that the real one lacks, and can choose the wrong order."], "caution": "The crystal's structure or ground state is in some doubt; see the notes after the results.", "values": {"anisotropy_constant_MJ_per_m3": 0.18, "anisotropy_energy_meV_per_magnetic_atom": 0.075, "easy_axis": "c", "direction_is_clear_of_the_k_point_error": true, "anisotropy_field_T": 1.6, "magnetic_hardness_parameter": 1.65, "bound_on_the_energy_product_kJ_per_m3": 17, "spin_magnetisation_T": 0.29, "orbital_moments_μB": {"spins along c": {"Fe": 0.03, "Ni": 0.01}, "spins along a": {"Fe": 0.024, "Ni": 0.003}}}, "structure": {"cell": {"a": 3.753, "c": 9.211}, "sites": [["Sc", "2a", 0, 0, 0], ["Fe", "2c", 0, 0.5, 0.25], ["Ni", "2d", 0, 0.5, 0.75], ["P", "4e", 0, 0, 0.378]], "relaxed_in": "r²SCAN", "starting_structure": "a calculated one from the Open Quantum Materials Database"}, "ground_state": {"method": "r²SCAN", "program": "dft", "energy_above_hull_meV_per_atom": 40, "magnetic_order": "ferromagnetic", "kind_of_order_is_decided_in_this_method": false}, "notes_on_the_results": {"notes": ["Spin–orbit coupling is added to the collinear state by second variation. In r²SCAN the spin moments within atomic spheres are Fe 1.45, Ni 0.23 μB.", "The easy axis is c. Spins at right angles to it, along a, cost 0.075 meV per magnetic atom more, so K = 0.184 MJ/m³, to within about 0.024 from the k-points and how they are summed.", "In meV per magnetic atom, the energy along a less that along c is made of +0.078 from spin–orbit coupling in second variation with smearing, +0.004 from removing the smearing and −0.007 from the dipolar fields between the atoms (without a sample's shape). Half the change in each element's spin–orbit energy is Sc +0.002, Fe +0.089, Ni −0.014, P +0.001. That splits what two elements cause together equally between them, and would add up to the first part if second order were exact.", "Orbital moments are means over a site's atoms, projected on orthogonalised (Löwdin) atomic orbitals, in second variation, and positive where parallel to the atom's spin.", "The dipolar part is summed over the spin density of the run without spin–orbit coupling. It leaves out each atom's field on itself, taking an atom to be all the points that lie nearest to it.", "In its projected form, r²SCAN sees the spin density only along the direction that is being tested, so a tilt of the spins away from that direction has no exchange field.", "The finest k-mesh has 15,552 points. The directions' energies are summed on it by tetrahedra, which have no smearing but converge more slowly with the k-mesh. The density, the spin and orbital moments and the elements' shares have a Gaussian smearing of 0.1 eV. The PAW data and the cutoff, of 561 eV, are the defaults of the DFT code.", "The remaining notes are on the crystal's structure and ground state.", "The magnetic order is undecided, since the lowest states are too close to rank with confidence."]}, "run_times": {"this_property": ["r²SCAN single point (5 atoms, 576 k-points, spin-polarised): 16 s on 4 vCPUs (Intel Xeon).", "NumPy and SciPy, dipolar sum over the spin density: 3 s on 4 vCPUs (Intel Xeon).", "r²SCAN single point with force-theorem magnetic anisotropy, continued from the converged state, 2 runs (5 atoms, 576 k-points, spin-polarised): 1.8 min (4,608-point k-mesh for the non-self-consistent bands) and 4.1 min (15,552-point k-mesh for the non-self-consistent bands) on 4 vCPUs (Intel Xeon).", "Together these used 25 vCPU-minutes."]}}